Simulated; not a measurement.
{"formula": "KNaPdH4", "space_group": "I-4m2", "property": "band gap", "method": {"name": "HSE06, without phonons or spin–orbit coupling, but for the values that name the coupling", "program": "dft", "known_error": "In our tests on nine compounds of Pd, Pt or Ir without moments, none an oxide, fluoride or chloride, HSE06 missed the measured gap by 0.3 eV on average, either way."}, "notes": ["Coordinates of k are in the reciprocal axes of the conventional cell."], "structure": {"cell": {"a": 5.591, "c": 7.182}, "sites": [["K", "2a", 0, 0, 0], ["Na", "2b", 0, 0, 0.5], ["Pd", "2c", 0, 0.5, 0.25], ["H", "8h", 0.2079, 0.7079, 0.25]], "relaxed_in": "r²SCAN", "starting_structure": "a calculated one from the Open Quantum Materials Database"}, "values": {"band_gap_eV": 3.53, "gap_type": "direct", "valence_top_at": "zone-boundary point k = (0, 0, 1)", "conduction_bottom_at": "zone-boundary point k = (0, 0, 1)", "least_direct_gap_eV": 3.53, "band_gap_with_spin_orbit_eV": 3.48}, "ground_state": {"method": "r²SCAN", "program": "dft", "energy_above_hull_meV_per_atom": 29, "band_gap_eV": 2.71, "magnetic_order": "none"}, "notes_on_the_results": {"notes": ["The gap with spin–orbit coupling is HSE06's, less the 0.05 eV that the coupling takes from the gap in r²SCAN on this structure."]}, "run_times": {"this_property": ["HSE06 single point with band energies (7 atoms, 5×5×5 k-mesh, bands at 4 k-points): 19 s on 16 vCPUs (Intel Xeon).", "r²SCAN+SOC single point with band energies (7 atoms, 72 k-points, with a search for the band edges over many further k-points): 13 s on 16 vCPUs (Intel Xeon).", "Together these used 8.5 vCPU-minutes.", "Of these, the runs added for a study of the band edges with spin–orbit coupling (methods run: r²SCAN+SOC) used 3.5 vCPU-minutes.", "A calculation may also rest on runs that weren't added for it."]}}